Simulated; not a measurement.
{"formula": "MgHg3S4", "space_group": "P-43m", "property": "point defect", "of": {"defect": "Mg vacancy"}, "method": {"name": "r²SCAN+rVV10 supercell at one k-point, searched from several starting structures in PBEsol, corrected for its size, and set against HSE06's band edges", "program": "VASP 6.6.1, with our DFT code for the band edges and the permittivity, and pydefect 0.10.1 for the correction"}, "notes": ["Charges from +4 to −2 were calculated, in a supercell of 48 atoms whose images lie 10.1 Å apart. There, at one mean-value k-point, away from Γ, VASP relaxed 35 defect structures with PBEsol, and then, with r²SCAN+rVV10, the best at each charge that the defect held. A relaxation stops, often at its first step in the second functional, once it is predicted to gain under 4 meV more in the first or 8 meV in the second, and that gain is counted. One that runs out of steps may have up to 50 meV left. The size correction (after Kumagai and Oba) uses a static permittivity of 16.6.", "Only the nearest neighbours are listed, so longer bonds may be left out.", "The remaining notes are on the crystal's structure and ground state.", "Without spin–orbit coupling, a narrow gap in r²SCAN+rVV10 of a compound of Sb, Te, Hg or Tl can be too wide as well as too narrow."], "caution": "Some of these results are doubtful; see the notes after them.", "values": {"host_band_gap_eV": 1.37, "stable_charges": [4, 2, 0, -2], "transition_levels": [{"charges": "+4/+2", "above_valence_band_eV": 0.49, "below_conduction_band_eV": 0.88}, {"charges": "+2/0", "above_valence_band_eV": 0.75, "below_conduction_band_eV": 0.62}, {"charges": "0/-2", "above_valence_band_eV": 0.81, "below_conduction_band_eV": 0.56}], "formation_energy_with_fermi_level_at_valence_band_top_eV": {"+4": -0.94, "+3": -0.23, "+2": 0.05, "+1": 1.12, "0": 1.55, "-2": 3.17}, "formation_energy_with_fermi_level_in_mid_gap_eV": 1.42, "growth_for_these_energies": {"favours_the_defect": "most", "chemical_potentials_from_elements_at_0_K_eV": {"Mg": -3.38}, "in_equilibrium_with": ["the phases into which the crystal would decompose, in its place", "solid MgS from the Materials Project", "solid MgS₂ (structure by analogy)"]}, "opposite_growth": {"chemical_potentials_from_elements_at_0_K_eV": {"Mg": -2.92}, "in_equilibrium_with": ["the phases into which the crystal would decompose, in its place", "elemental Hg", "solid HgS from the Materials Project", "solid MgS from the Materials Project"], "adds_to_formation_energy_eV": 0.47}, "capture_of_a_carrier": {"charge_before": 3, "captures": "hole", "zero_phonon_line_eV": 0.7, "relaxation_energy_eV": 1.11, "mean_phonon_energy_meV": null, "huang_rhys_factor": null, "classical_barrier_to_nonradiative_capture_eV": null, "emission_peak_if_radiative_eV": null, "emission_width_at_300_K_eV": null}}, "structure": {"cell": {"a": 5.83}, "sites": [["Mg", "1a", 0, 0, 0], ["Hg", "3c", 0, 0.5, 0.5], ["S", "4e", 0.2422, 0.2422, 0.2422]], "relaxed_in": "r²SCAN+rVV10", "starting_structure": "a calculated one from the Alexandria database"}, "ground_state": {"method": "r²SCAN+rVV10", "program": "our DFT code", "energy_above_hull_meV_per_atom": 54, "magnetic_order": "none"}, "notes_on_the_results": {"notes": ["Aligned by the mean electrostatic potential, HSE06's valence-band top lies 0.35 eV below r²SCAN+rVV10's, and its conduction-band bottom 0.26 eV above r²SCAN+rVV10's, whose gap is 0.76 eV with the supercell's settings. These values leave out spin–orbit coupling, which narrows the ground state's gap by 0.03 eV. Unless it is said below, a deep level stays put while those edges move, so its depth changes by that edge's shift.", "The level (+4/+2) takes more than one electron at once (negative U), and there the charge +3 lies 0.21 eV higher. The level (+2/0) takes more than one electron at once (negative U), and there the charge +1 lies 0.33 eV higher. The level (0/−2) takes more than one electron at once (negative U), and there the charge −1 lies 0.34 eV higher.", "At a charge of −2, its 4 nearest S (at first 2.45 Å away) move about 0.2 Å inwards. At a charge of 0, one S atom nearby moves 1.0 Å towards the site, and then has 1 S at 2.07 Å, while one other S atom moves 1.0 Å towards the site. At a charge of +2, one S atom nearby moves 2.2 Å, into the empty site, and then has 2 S at 2.05 to 2.09 Å. At a charge of +4, one S atom nearby moves 2.1 Å, into the empty site, and then has 2 S at 1.98 to 2.12 Å, while one other S atom moves 2.1 Å towards the site, and 4 atoms have between them formed 3 S–S bonds of 1.98 to 2.12 Å.", "These energies put the crystal 54 meV per atom above its competing phases of other formulas, so it is taken as level with them, which narrows the chemical potentials' range or fixes them.", "At a charge of +3 the defect can capture a hole from the valence-band top, which frees 0.70 eV. The atoms then rearrange, by 22.5 amu^½ Å in mass-weighted distance, and give 1.11 eV to phonons, which is more than that, so it gives off no light. Of that relaxation, 0.23 eV is the correction for the cell's size, mostly for the ions' polarisation beyond it. The motion and its forces are only those within the cell. An atom moves by 1.5 Å or more, so that distance is too long if a like site lies nearer. By the forces that set off that motion, the phonons' mean energy is 14 meV, and so the Huang–Rhys factor is 82. The two states' parabolas cross 0.04 eV up, which is the classical barrier to capture without light. Any error in HSE06's gap passes into these energies. This capture is at the level (+4/+3), 0.70 eV above the valence-band top and 0.66 eV below the conduction-band bottom. That isn't among the levels above, since the state at a charge of +3 misses being stable by 0.21 eV where it comes nearest. In that state, with one unpaired electron and 40% of the atoms' spin on one S, one S atom nearby moves 2.5 Å, into the empty site, and then has 2 S at 2.00 to 2.06 Å. One pair of parabolas doesn't describe so long a move, so the phonons' energy, the Huang–Rhys factor and the barrier can't be trusted. In our tests in GaN, this method's emission peaks were 0.15 to 0.9 eV too low.", "At a charge of 0 or above, the vacancy's holes can bond the anions around it in many ways. So further starting structures brought those anions together, or moved one towards the empty site. The most promising new structures, if any, were also relaxed in r²SCAN+rVV10, and count where it finds them clearly lower. A still lower one isn't ruled out. Not every starting structure settled in the search for a distortion that traps an electron at a charge of +2, so a lower state at a charge of +1 may have been missed.", "These numbers aren't settled, and are only for information. With the Fermi level at the valence-band top, the formation energy came out at 2.69 eV at a charge of −1.", "With the Fermi level less than 0.23 eV above the valence-band top its energy is below zero, so it would form until it had pushed the Fermi level back. No growth is in equilibrium with so unstable a crystal. Its own atoms' chemical potentials are on average 0.05 eV higher than those that are used, and one element's may be many times that, which would shift the formation energies, but not the levels."], "on_the_method": {"known_error": "This sort of defect wasn't checked systematically, but donors' levels deeper than 0.1 eV were 0.4 eV from measured ones on average, and anion vacancies' 0.6 eV; formation energies were 0.5 eV off for Schottky and Frenkel pairs, nearly all in halides, and a like calculation of neutral oxygen vacancies was 0.8 eV off."}}, "run_times": {"this_property": ["Our DFT code, r²SCAN single point, 2 runs (8 atoms): 7 s (54 k-points) and 13 s (256 k-points) on 4 vCPUs (Intel Xeon).", "Our DFT code, r²SCAN single point with band energies, 2 runs (8 atoms, 108 k-points): 5 s (bands at 3 k-points) and 9 s (bands at 51 k-points) on 4 vCPUs.", "Our DFT code, HSE06 single point (8 atoms, 5×5×5 k-mesh): 22 s on 16 vCPUs (AMD EPYC).", "Our DFT code, r²SCAN single point with band energies (8 atoms, 5×5×5 k-mesh, bands at 4 k-points): 6 s on 4 vCPUs (AMD EPYC).", "Our DFT code, r²SCAN DFPT Γ-point phonons, permittivity and Born charges with their ground state (8 atoms, 108 k-points, 9×9×9 k-mesh for the density and further k-points of its own for the field's response): 50 s on 16 vCPUs (AMD EPYC).", "pydefect, finite-size charge corrections, 44 runs: 2 to 3 s each on 4 vCPUs, summing to 1.7 min.", "Its runs, timed or not, include those on the perfect crystal, and any on an element, but not those behind its hull of competing phases."]}}